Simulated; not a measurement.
{"formula": "Ru2AsP3", "space_group": "Pm", "property": "large polarons", "method": {"name": "r²SCAN, by Fröhlich's model and Feynman's solution of it, from the band masses, the Born charges and the vibrations at Γ", "program": "dft", "known_error": "In our tests on six simple semiconductors and halides, the electrons' coupling lay within 20% of the value that follows from measurements in five (listed by Devreese, arXiv:cond-mat/0004497) and was half of it in CuCl (whose measured phonon we took from memory), and holes, edges of d or f bands and compounds of Pb, Bi or Po weren't tested."}, "notes": ["Spin–orbit coupling is left out. Where an edge is made of the levels of As, other than s levels, it can change that carrier's mass severalfold, and the other values change with the mass.", "Masses are in electron masses, at the polar phonons' energy from each band edge, and α is the Fröhlich coupling. The model leaves out short-range forces, which can trap a carrier whatever its α.", "Here k is in the reciprocal vectors of the cell that is given."], "caution": "Some of these results are doubtful; see the notes after them.", "structure": {"cell": {"a": 5.197, "b": 2.923, "c": 5.98, "beta": 90.81}, "sites": [["Ru", "1a", 0, 0, 0], ["Ru", "1b", 0.4843, 0.5, 0.5135], ["As", "1a", 0.8341, 0, 0.3807], ["P", "1a", 0.1681, 0, 0.6423], ["P", "1b", 0.332, 0.5, 0.134], ["P", "1b", 0.6586, 0.5, 0.882]], "relaxed_in": "r²SCAN", "starting_structure": "a calculated one from the Open Quantum Materials Database"}, "values": {"electron_frohlich_coupling": 0.332, "electron_polaron_binding_meV": 15, "electron_polaron_mass_m_e": 0.75, "hole_frohlich_coupling": 0.214, "hole_polaron_binding_meV": 9.4, "hole_polaron_mass_m_e": 0.31, "mean_longitudinal_polar_phonon_meV": 44}, "ground_state": {"method": "r²SCAN", "program": "dft", "energy_above_hull_meV_per_atom": 14, "magnetic_order": "none"}, "notes_on_the_results": {"notes": ["ε∞ is 18.06 and ε₀ is 29.5, and 1/ε∞ − 1/ε₀, as a mean over directions, is 0.0216. The longitudinal polar modes that screen most lie between 31 and 53 meV.", "Electrons, at a point near k = (0, 0.23, 0): the conductivity mass is 0.70, and α uses ⟨√m⟩² = 0.78. Summed over the polar modes, α is 0.33, and with a mean phonon of 44 meV the length √(ħ/2mω) is 10.6 Å. The polaron is bound by 14.5 meV, and its mass is 0.75. With the band's anisotropy, the coupling is taken to add to the polaron's mass as α = 0.38 would in a round band. By direction and band, the masses run from about 0.40 to 1.9 or more, so one mass stands for them only roughly.", "Holes, at a point near k = (0.5, 0.14, −0.49): the conductivity mass is 0.30, and α uses ⟨√m⟩² = 0.31. Summed over the polar modes, α is 0.21, and with a mean phonon of 44 meV the length √(ħ/2mω) is 16.8 Å. The polaron is bound by 9.4 meV, and its mass is 0.31. Another valley at the zone-boundary point k = (0, 0.5, 0.5), 0.08 eV further from the gap, is left out.", "With so narrow a calculated gap, ε∞ and a light band's mass can be far off, and the polarons' values with them.", "The remaining notes are on the crystal's structure and ground state.", "In r²SCAN, a gap as narrow as this crystal's is often half the real one, or less."]}, "run_times": {"this_property": ["r²SCAN DFPT Γ-point phonons, permittivity and Born charges with their ground state (6 atoms, 240 k-points, further k-points of its own for the field's response): 35 s on 16 vCPUs (AMD EPYC).", "r²SCAN single point with band energies, 6 runs (6 atoms, 240 k-points): from 9 s (bands at 1 k-point) to 18 s (bands at 197 k-points) on 4 vCPUs, summing to 68 s.", "r²SCAN single point with band energies (6 atoms, 240 k-points, bands at 393 k-points): 10 s on 16 vCPUs (AMD EPYC).", "Together these used 17 vCPU-minutes."]}}